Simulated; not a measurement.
{"formula": "Fe3Ir", "space_group": "P6_3/mmc", "property": "plasma frequency and Fermi velocity", "method": {"name": "r²SCAN", "program": "The DFT code and BoltzTraP2 26.3.1", "known_error": "In our tests on 28 metals, its plasma frequencies missed the measured ones by 13% in the median and were mostly too high, most of all in the magnets Fe and FeSn, at 1.7 and 2.6 times the measured."}, "notes": ["BoltzTraP2 interpolated the bands from 3157 irreducible k-points. The sums over the Fermi surface are at 300 K, without spin–orbit coupling, averaged over magnetic domains. The plasma frequency is Drude's, unscreened. All electrons are taken to have one mean free path λ, which isn't calculated. Correlations that make electrons heavier are left out.", "These are the figures of the magnetic order that is given, and can change much with that order.", "The remaining notes are on the crystal's structure and ground state.", "r²SCAN puts the magnetic metals Cr, Fe and Co too low in energy beside many of their compounds, so one that has been made can seem unstable, most of all where that element is among its competing phases.", "r²SCAN can give a metal moments that are too large, or that the real one lacks, and can choose the wrong order."], "caution": "The crystal's structure or ground state is in some doubt; see the notes after the results.", "structure": {"cell": {"a": 5.188, "c": 4.31}, "sites": [["Fe", "6h", 0.8323, 0.6646, 0.25], ["Ir", "2c", "1/3", "2/3", 0.25]], "relaxed_in": "r²SCAN", "starting_structure": "a calculated one from the Open Quantum Materials Database"}, "values": {"plasma_frequency_eV": 3.13, "rms_fermi_velocity_1e5_m_per_s": 2.52, "resistivity_times_mean_free_path_1e-16_ohm_m2": 13.5, "lowest_plasma_frequency_eV": 2.94, "highest_plasma_frequency_eV": 3.49, "resistivity_times_mean_free_path_along_best_axis_1e-16_ohm_m2": 12.1, "resistivity_times_mean_free_path_along_worst_axis_1e-16_ohm_m2": 14.3}, "ground_state": {"method": "r²SCAN", "program": "dft", "energy_above_hull_meV_per_atom": 167, "magnetic_order": "antiferromagnetic"}, "notes_on_the_results": {"notes": ["The plasma frequency is 2.94 eV in the ab plane and 3.49 along c, with a root mean square of 3.13. On their own k-mesh, these sums have 0.74 states per eV and atom at the Fermi level.", "The resistivity times λ is 14.3 × 10⁻¹⁶ Ω m² in the ab plane and 12.1 along c, with a harmonic mean of 13.5.", "The remaining notes are on the crystal's structure and ground state.", "The crystal lies 167 meV per atom above another structure of this formula, one built by analogy with a form of Fe₃Co, in space group P4/mmm.", "In its magnetic order, a distortion strains the crystal by up to 2.3% and shifts atoms by up to 0.05 Å, which is averaged out in the structure that is given."]}, "run_times": {"this_property": ["r²SCAN single point with band energies, 21 runs (16 atoms, 448 k-points, spin-polarised): from 49 s to 2.0 min (both of those: bands at 351 k-points) on 16 vCPUs, summing to 27 min.", "BoltzTraP2, band interpolation and Boltzmann transport, 5 runs (16 atoms, 24 bands): from 4 s (80 irreducible k-points) to 70 s (3,157 irreducible k-points) on 4 vCPUs (AMD EPYC), summing to 95 s.", "Together these used 7.4 vCPU-hours."]}}